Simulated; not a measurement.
{"formula": "Cu2FeTi3S8", "space_group": "R-3m", "property": "orbital make-up of the electronic states", "method": {"name": "r²SCAN, with Löwdin's projections of the states", "program": "our DFT code", "known_error": "In our tests on 61 crystals, our DFT code and VASP agreed within 0.05 eV on a centre and 1 point on a share nine times in ten, but another choice of orbitals often changes a share by 10 to 60% of itself, and typically moves a centre by 0.1 eV, or by 0.3 for an early metal's d and 0.7 for a metal's p."}, "notes": ["Our DFT code projects the states on free atoms' orbitals, made orthogonal by Löwdin's method, and our own script averages over energy, so counts and shares are approximate.", "A shell's centre is the mean energy of the middle 80% of its filled states, over all its element's atoms, and its marks are the means around their 10% and 90% points. Its count includes its share of the bonds, so a formally empty shell has one too.", "Energies are from the Fermi level, and states are counted down to −12 eV, or −17 for Ti 3d and S 3p. A shell may have gaps between its marks, so its centre is a mean and needn't be a level. Weight in a distant band can pull a mark far out, and the centre too.", "Densities of states are of both spins, and are converged to about 5%, except beside narrow peaks and in dips. Those at the Fermi level are averaged over about 0.1 eV, so beside a steep edge they take in its tail.", "The rest of the states lies in shells that aren't named, such as most elements' outer s, or in no orbital, as between the atoms. Most metals' empty p shells aren't projected on, so their neighbours' counts and shares take in part of that weight.", "The remaining notes are on the crystal's structure and ground state.", "Without a U, r²SCAN can turn an insulating sulfide or selenide with moments into a metal, as r²SCAN did GaV₄S₈ in our tests, though most such metals had no gap in HSE06 either.", "r²SCAN can give a metal moments that are too large, or that the real one lacks, and can choose the wrong order."], "caution": "The crystal's structure or ground state is in some doubt; see the notes after the results.", "values": {"filled_shells": {"Cu 3d": {"electrons_per_atom": 9.6, "centre_eV": -2.57, "lower_mark_eV": -4.5, "upper_mark_eV": -1.4}, "Fe 3d": {"electrons_per_atom": 6.2, "centre_eV": -4.14, "lower_mark_eV": -5.7, "upper_mark_eV": -1.0}, "Ti 3d": {"electrons_per_atom": 2.6, "centre_eV": -3.48, "lower_mark_eV": null, "upper_mark_eV": -0.9}, "S 3p": {"electrons_per_atom": 4.7, "centre_eV": -3.92, "lower_mark_eV": -5.9, "upper_mark_eV": -1.5}}, "states_at_the_fermi_level_per_eV_per_atom": 0.41, "mean_states_per_eV_per_atom_in_ranges_from_the_fermi_level": {"−1.5 to 0 eV": 0.4, "−0.3 to 0 eV": 0.23, "0 to 0.3 eV": 0.58, "0 to 1.5 eV": 0.93}, "shares_at_the_fermi_level_percent": {"Ti 3d": 50, "Fe 3d": 29, "S 3p": 12, "Cu 3d": 3, "the rest": 6}, "states_at_the_fermi_level_per_eV_per_atom_of_its_element": {"Cu 3d": 0.084, "Fe 3d": 1.66, "Ti 3d": 0.95, "S 3p": 0.086}}, "structure": {"cell": {"a": 7.035, "c": 17.372}, "sites": [["Cu", "6c", 0, 0, 0.3765], ["Fe", "3a", 0, 0, 0], ["Ti", "9d", 0.5, 0, 0.5], ["S", "6c", 0, 0, 0.2462], ["S", "18h", 0.1596, 0.8404, 0.0861]], "relaxed_in": "r²SCAN", "starting_structure": "a calculated one from the Materials Project"}, "ground_state": {"method": "r²SCAN", "program": "our DFT code", "energy_above_hull_meV_per_atom": 16, "magnetic_order": "antiferromagnetic"}, "notes_on_the_results": {"notes": ["Part of Ti 3d lies far down, among the s bands, which pull its lower mark down to −8.4 eV, so that isn't given as a value.", "Within 1.5 eV of the Fermi level the density of states, per eV and atom and averaged over about 0.1 eV, is highest (1.69) at +1.30 eV. It stays above half of that from +0.83 to +1.43 eV. Within 1.5 eV of the Fermi level it is lowest (0.14) at −0.30 eV.", "The remaining notes are on the crystal's structure and ground state.", "In its magnetic order, a distortion strains the crystal by up to 0.3% and shifts atoms by up to 0.01 Å, which is averaged out in the structure that is given."]}, "run_times": {"this_property": ["Our DFT code, r²SCAN single point with density of states (28 atoms, 100 k-points, 700-point k-mesh for the density of states, spin-polarised): 8.6 min on 16 vCPUs (AMD EPYC)."]}}